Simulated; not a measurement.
{"formula": "Pd4Cu2Ga", "space_group": "P1", "property": "plasma frequency and Fermi velocity", "method": {"name": "r²SCAN", "program": "The DFT code and BoltzTraP2 26.3.1", "known_error": "In our tests on 28 metals, its plasma frequencies missed the measured ones by 13% in the median and were mostly too high, most of all in the magnets Fe and FeSn, at 1.7 and 2.6 times the measured."}, "notes": ["BoltzTraP2 interpolated the bands from 4082 irreducible k-points. The sums over the Fermi surface are at 300 K, without spin–orbit coupling. The plasma frequency is Drude's, unscreened. All electrons are taken to have one mean free path λ, which isn't calculated. Correlations that make electrons heavier are left out."], "structure": {"cell": {"a": 5.343, "b": 6.279, "c": 6.608, "alpha": 113.15, "beta": 94.84, "gamma": 103.51}, "sites": [["Pd", "1a", 0, 0, 0], ["Pd", "1a", 0.0437, 0.314, 0.4454], ["Pd", "1a", 0.204, 0.8442, 0.2882], ["Pd", "1a", 0.2647, 0.1428, 0.7217], ["Pd", "1a", 0.3789, 0.4429, 0.1726], ["Pd", "1a", 0.5049, 0.0036, 0.0166], ["Pd", "1a", 0.6399, 0.57, 0.8467], ["Pd", "1a", 0.7632, 0.1358, 0.7072], ["Cu", "1a", 0.4102, 0.7288, 0.586], ["Cu", "1a", 0.7212, 0.8565, 0.2857], ["Cu", "1a", 0.8574, 0.4272, 0.1389], ["Cu", "1a", 0.8943, 0.7126, 0.557], ["Ga", "1a", 0.1429, 0.5746, 0.8702], ["Ga", "1a", 0.534, 0.2705, 0.433]], "relaxed_in": "r²SCAN", "starting_structure": "a calculated one from the Alexandria database"}, "values": {"plasma_frequency_eV": 4.53, "rms_fermi_velocity_1e5_m_per_s": 5.41, "resistivity_times_mean_free_path_1e-16_ohm_m2": 13.9, "lowest_plasma_frequency_eV": 4.23, "highest_plasma_frequency_eV": 4.89, "resistivity_times_mean_free_path_along_best_axis_1e-16_ohm_m2": 12.4, "resistivity_times_mean_free_path_along_worst_axis_1e-16_ohm_m2": 15.7}, "ground_state": {"method": "r²SCAN", "program": "dft", "energy_above_hull_meV_per_atom": 73, "magnetic_order": "none"}, "notes_on_the_results": {"notes": ["The plasma frequency is 4.89 eV at 7° from [101], 4.44 at 10° from [10−1] and 4.23 at 9° from the normal to the ac plane, with a root mean square of 4.53. On their own k-mesh, these sums have 0.37 states per eV and atom at the Fermi level.", "The resistivity times λ is 12.4 × 10⁻¹⁶ Ω m² at 8° from [101], 13.9 at 18° from [11−1] and 15.7 at 21° from [011], with a harmonic mean of 13.9."]}, "run_times": {"this_property": ["r²SCAN single point with band energies, 14 runs (14 atoms, 280 k-points): from 42 s (bands at 476 k-points) to 3.0 min (bands at 680 k-points) on 16 vCPUs, summing to 25 min.", "BoltzTraP2, band interpolation and Boltzmann transport, 3 runs (14 atoms, 8 bands): from 11 s (190 irreducible k-points) to 21 s (1,430 irreducible k-points) on 4 vCPUs (AMD EPYC), summing to 49 s.", "BoltzTraP2, band interpolation and Boltzmann transport (14 atoms, 8 bands, 4,082 irreducible k-points): 41 s on 32 vCPUs (AMD EPYC).", "Together these used 7.1 vCPU-hours."]}}